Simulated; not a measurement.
{"formula": "La2ScMgO", "space_group": "P4/mmm", "property": "vacancy", "of": {"defect": "Sc vacancy", "charge": 0}, "method": {"name": "r²SCAN supercell, relaxed in a fixed cell", "program": "dft", "known_error": "In 25 pure metals the vacancy's energy was 0.3 eV from the measured one on average and up to 1.1 eV off; no alloy or metallic compound was checked, and of magnetic compounds only two oxides, whose O vacancies were 0.3 and 0.9 eV too high."}, "notes": ["It is in a supercell of 60 atoms that repeats every 10.8 Å."], "caution": "Some of these results are doubtful; see the notes after them.", "values": {"formation_energy_with_its_atom_put_in_its_element_eV": 1.52, "the_same_with_no_atom_moved_eV": 2.03, "element_as": "hcp Sc (space group P6_3/mmc, ferromagnetic in r²SCAN, unlike the real metal; the moments lower that metal by about 40 meV per Sc atom)", "change_of_net_moment_muB": 0.0}, "structure": {"cell": {"a": 5.402, "c": 4.175}, "sites": [["La", "2e", 0, 0.5, 0.5], ["Sc", "1a", 0, 0, 0], ["Mg", "1c", 0.5, 0.5, 0], ["O", "1b", 0, 0, 0.5]], "relaxed_in": "r²SCAN", "starting_structure": "a calculated one from the Alexandria database"}, "ground_state": {"method": "r²SCAN", "program": "dft", "energy_above_hull_meV_per_atom": 20, "magnetic_order": "none"}, "notes_on_the_results": {"notes": ["Relaxing moves the nearest atoms: 2 O by 0.13 Å outwards.", "A learned potential (PET-OMat) gave DFT its first guess, and found no other low minimum by pushing the atoms around this vacancy.", "The crystal lies above a mixture that has elemental Sc, so Sc's chemical potential in it may be above the element's, which would raise the energy by as much."]}, "run_times": {"this_property": ["The learned potential PET-OMat, relaxations of a supercell with a vacancy (59 atoms, 1 defect position): 60 s on 16 vCPUs (AMD EPYC).", "r²SCAN relaxation in a fixed cell, 2 runs (3×3×3 k-mesh): 31 s (59 atoms, 5 steps) and 49 s (60 atoms, 4 steps) on 16 vCPUs.", "r²SCAN single point, 4 runs (59 atoms): from 29 s (3×3×3 k-mesh) to 4.1 min (3×3×3 k-mesh, spin-polarised) on 16 vCPUs, summing to 8.4 min.", "r²SCAN single point, 2 runs (5 atoms): 13 s (324 k-points) and 23 s (1,152 k-points) on 4 vCPUs (Intel Xeon).", "Together these used 2.9 vCPU-hours.", "Its runs, timed or not, include those on the perfect crystal, but not any shared ones behind its element's energy."]}}